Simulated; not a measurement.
{"material": "amorphous Bi₅₀La₅₀ oxide", "nominal_atomic_percent": {"Bi": 20.0, "La": 20.0, "O": 60.0}, "how_its_cells_were_made": "The learned potential PET-MAD-S 1.6 cooled 6 melts of about 100 atoms (starting temperature 3900 to 4300 K) at 87 to 96 K/ps, with its pressure corrected to DFT's, to 45% of their starting temperature, and then to 300 K in a few ps. VASP, in r²SCAN+rVV10 without spin, then relaxed each glass's atoms and volume at 0 K. Springs kept the hot anions from pairing. So fast a quench leaves more disorder than a real glass has, and the composition may really crystallise or unmix.", "cell": "Number 4 of 6. One cell's values scatter about the glass's.", "atoms_in_the_cell": {"Bi": 20, "La": 20, "O": 60}, "structure": {"method": "A learned potential's quench, last relaxed in r²SCAN+rVV10 by our DFT code.", "cubic_cell_side_angstrom": 12.367, "positions_angstrom": {"Bi": [[6.06, 11.15, 12.11], [0.15, 8.52, 11.23], [11.71, 10.81, 2.38], [4.15, 1.85, 12.23], [7.34, 8.21, 9.68], [0.97, 11.89, 11.74], [6.56, 6.15, 0.76], [11.52, 3.96, 6.7], [11.11, 5.66, 12.11], [1.95, 7.9, 8.52], [10.95, 1.2, 8.73], [7.89, 10.52, 4.52], [4.5, 10.85, 2.99], [4.87, 5.45, 10.38], [1.61, 6.21, 5.72], [4.3, 3.5, 3.47], [4.26, 7.22, 3.32], [8.03, 2.01, 10.76], [6.49, 1.58, 5.71], [10.3, 9.96, 7.46]], "La": [[2.17, 2.1, 6.21], [4.98, 1.96, 8.87], [11.19, 2.34, 12.26], [1.53, 1.2, 2.45], [4.68, 4.78, 6.8], [7.81, 4.47, 4.01], [7.64, 0.93, 2.25], [11.25, 4.29, 3.03], [3.76, 8.52, 12.26], [10.46, 0.98, 4.94], [2.2, 4.95, 0.66], [0.98, 7.72, 2.45], [0.84, 10.49, 5.68], [1.62, 2.89, 9.87], [9.66, 11.27, 11.72], [7.23, 11.61, 8.51], [10.41, 7.16, 5.29], [8.27, 3.87, 7.95], [4.84, 8.5, 6.49], [2.97, 11.38, 8.72]], "O": [[5.32, 9.84, 1.34], [12.36, 1.14, 10.44], [8.05, 11.61, 6.29], [6.44, 9.21, 8.11], [6.19, 2.39, 3.6], [9.27, 2.66, 3.56], [2.65, 5.81, 2.71], [3.54, 3.04, 1.57], [5.71, 8.11, 10.91], [9.08, 0.29, 9.94], [11.98, 8.76, 7.0], [2.68, 4.48, 5.45], [7.82, 11.28, 0.78], [5.26, 0.32, 1.06], [5.37, 6.53, 5.49], [2.3, 9.26, 10.21], [5.94, 4.34, 8.82], [12.13, 2.89, 4.96], [10.02, 4.25, 0.73], [2.6, 9.41, 7.27], [6.27, 4.84, 2.29], [3.05, 1.84, 4.03], [1.76, 7.3, 12.27], [11.89, 8.94, 0.78], [4.47, 6.34, 0.43], [3.48, 3.96, 11.09], [8.96, 1.36, 0.17], [3.12, 0.99, 9.95], [9.54, 5.93, 3.63], [11.59, 0.08, 0.47], [3.1, 8.66, 2.19], [9.61, 5.33, 6.6], [12.27, 5.83, 1.43], [1.92, 12.23, 6.88], [6.29, 11.83, 3.72], [6.53, 4.82, 11.53], [0.16, 2.87, 1.76], [10.01, 2.49, 6.87], [5.01, 12.03, 8.12], [9.13, 11.98, 3.56], [6.93, 3.74, 6.05], [11.2, 11.52, 6.44], [0.03, 12.28, 3.92], [7.26, 1.72, 8.05], [2.08, 1.38, 0.1], [4.64, 2.22, 6.41], [10.06, 2.87, 9.72], [1.3, 11.21, 1.59], [3.05, 3.35, 8.14], [0.03, 6.12, 4.34], [12.26, 9.28, 3.85], [5.05, 9.34, 4.35], [6.36, 0.63, 10.65], [0.21, 4.32, 11.37], [8.07, 10.02, 10.38], [3.71, 6.84, 7.96], [2.72, 7.71, 4.78], [11.77, 10.46, 10.71], [0.25, 2.51, 7.92], [9.31, 9.08, 5.87]]}}, "density": {"method": "The volume that VASP's r²SCAN+rVV10 gave after the learned potential's quench.", "known_error": "It was 4% from the measured density (root mean square) in 45 oxide glasses and dense films.", "g_per_cm3": 6.95}, "thermal_conductivity": {"method": "Calculated by the harmonic theory of Allen and Feldman, in r²SCAN+rVV10 without spin, by our plane-wave PAW DFT code. That relaxed the cell's atoms again at its volume, to 0.003 eV/Å, and found its force constants by perturbation theory, at 500 eV and Γ. They were interpolated to 4×4×4 wavevectors, with the long-ranged forces of the Born charges. A mode's diffusivity sums its couplings to the others by the heat flux, and we gave that sum's delta function a Gaussian's standard deviation of 0.75 meV, which is four spacings of the lower half of the modes. The modes have Bose–Einstein statistics, and the structure is frozen at every temperature. Anharmonicity, the long free paths of sound waves, any electrons' heat and a film's interfaces are left out.", "known_error": "It usually reads low, and it failed its check on films. For about 55 bulk oxide glasses at room temperature, it gave a median 0.8 of the measured value, and 0.65 to 1.1 for eight in ten. About a quarter of those were measured as diffusivities, which we multiplied by our own heat capacities. For 19 oxide and nitride films the median was 0.8 too, but that range was 0.5 to 1.6, and it predicted the changes between one laboratory's films no better than assuming none. In–Zn and In–Ga–Zn oxides read 0.45 to 0.75, and no oxide of Hf or Zr could be checked. Other temperatures are nearly unchecked, and the cold values can be much lower still, as Si₃N₄'s was at 100 K.", "cautions": ["Some of these results are doubtful; see the notes after them."], "at_300_k_w_per_m_k": 0.521, "along_x_y_and_z_at_300_k_w_per_m_k": [0.487, 0.509, 0.569], "by_temperature_w_per_m_k": {"100 K": 0.305, "150 K": 0.394, "200 K": 0.454, "250 K": 0.495, "300 K": 0.521, "400 K": 0.553, "500 K": 0.57, "600 K": 0.579}, "notes_on_the_results": {"cautions": ["In this cell, some interpolated modes away from Γ are imaginary, and are left out."]}}, "dielectric_response": {"method": "Perturbation theory in r²SCAN+rVV10 by our DFT code, on a shifted 2×2×2 mesh, with the ions' part from the harmonic modes at Γ. One soft mode can dominate that part in a cell.", "known_error": "These weren't themselves checked against measurements. In 356 oxide cells both constants were a median 2% above those of a method in VASP, whose static constant erred by about 25% against measured oxides. That one was 1.6 to 1.8 times too high for five of nine films with much La or Zr, and only 0.4 to 0.6 of the four highest measured constants, those of Nb₂O₅, SrTa₂O₆, LaLuO₃ and a bismuth borate.", "electronic_dielectric_constant": 4.49, "static_dielectric_constant": 23.1, "mean_born_charges_e": {"Bi": 3.44, "La": 4.11, "O": -2.51}}, "run_times": ["r²SCAN+rVV10 relaxation, perturbation theory with a field and Allen–Feldman sums in our DFT code (100 atoms): 830 s on 16 vCPUs (AMD EPYC)."]}